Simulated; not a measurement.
{"formula": "SrHfN2", "space_group": "R-3m", "property": "point defect", "of": {"defect": "C on N's site"}, "method": {"name": "HSE06 supercell at one k-point, with the atoms held where r²SCAN left them after a search in PBEsol, and corrected for its size", "program": "VASP 6.6.1, with our DFT code for the band gap and the permittivities, and pydefect 0.10.1 for the correction", "known_error": "Only two deep acceptors' levels were checked, which were 0.06 and 0.13 eV deeper than measured."}, "notes": ["Charges from +3 to −1 were calculated, in a supercell of 64 atoms whose images lie 9.7 Å apart. There, at one mean-value k-point, away from Γ, VASP relaxed 17 defect structures with PBEsol, and then, with r²SCAN, the best at each charge that the defect held. A relaxation stops, often at its first step in the second functional, once it is predicted to gain under 4 meV more in the first or 8 meV in the second, and that gain is counted. One that runs out of steps may have up to 50 meV left. The size correction (after Kumagai and Oba) uses a static permittivity of 39 to 143 by axis.", "Only the nearest neighbours are listed, so longer bonds may be left out.", "The remaining notes are on the crystal's structure and ground state.", "A real form can lie above another if it is made at high pressure or temperature. DFT can also misrank two forms, as r²SCAN puts rutile above anatase, and hcp Co above bcc."], "caution": "The crystal's structure or ground state is in some doubt; see the notes after the results.", "values": {"host_band_gap_eV": 1.19, "further_charges_may_be_stable": true}, "structure": {"cell": {"a": 3.341, "c": 17.712}, "sites": [["Sr", "3a", 0, 0, 0], ["Hf", "3b", 0, 0, 0.5], ["N", "6c", 0, 0, 0.2328]], "relaxed_in": "r²SCAN", "starting_structure": "a calculated one from the Materials Project"}, "ground_state": {"method": "r²SCAN", "program": "our DFT code", "energy_above_hull_meV_per_atom": 17, "magnetic_order": "none"}, "notes_on_the_results": {"notes": ["VASP then ran HSE06 on six of the defect's structures and on the perfect cell, with the atoms held. Those are the states that were stable in r²SCAN or might become so, and the hybrid hasn't tested any other charge. The valence-band top is the perfect cell's highest level, moved by r²SCAN's step from its k-point to the true top, and the gap of 1.2 eV is HSE06's by our DFT code. These values leave out spin–orbit coupling, which narrows the ground state's gap by 0.04 eV.", "As the Fermi level rises through the gap, the defect's charge goes from +3 to −1. (+3/−1) lies 0.70 eV above the valence-band top and 0.49 eV below the conduction-band bottom. It takes more than one electron at once (negative U), and there the charge +2 lies 0.37 eV higher, +1 lies 0.29 eV higher and 0 lies 0.05 eV higher.", "Counting from the valence-band top, the study from r²SCAN's energies, in the same gap, has (+3/0) at 0.59 eV; (0/−1) at 0.70 eV.", "At a charge of −1, it has 3 Hf at 2.24 Å and 3 Sr at 2.64 Å, where N had 3 Hf at 2.26 Å and 3 Sr at 2.63 Å. At a charge of +3, it has 1 N at 1.33 Å, 2 Hf at 2.17 Å and 1 Sr at 2.77 Å, where N had 3 Hf at 2.26 Å and 3 Sr at 2.63 Å (of which 2 Sr are now 3.37 Å away and 1 Hf is now 2.82 Å away), and lies 0.9 Å off the site, and one N atom has moved 0.8 Å towards the defect's site.", "The remaining notes are on the crystal's structure and ground state.", "The crystal lies 17 meV per atom above another structure of this formula, one from the Materials Project in space group P4/nmm.", "At its size, the gap in r²SCAN is typically 20 to 40% too narrow, by our tests, and can be under half the real one."]}, "run_times": {"this_property": ["Our DFT code, r²SCAN single point (4 atoms, 196 k-points): 7 s on 4 vCPUs (Intel Xeon).", "Our DFT code, HSE06 single point (4 atoms, 256 k-points): 21 s on 16 vCPUs (AMD EPYC).", "Our DFT code, r²SCAN single point with band energies (4 atoms, 432 k-points, bands at 4 k-points): 10 s on 4 vCPUs (Intel Xeon).", "Our DFT code, r²SCAN DFPT Γ-point phonons, permittivity and Born charges with their ground state (4 atoms, 400 k-points, 1,350-point k-mesh for the density and further k-points of its own for the field's response): 3.5 min on 4 vCPUs (AMD EPYC).", "pydefect, finite-size charge corrections, 29 runs: 2 to 4 s each on 4 vCPUs, summing to 71 s.", "Its runs, timed or not, include those on the perfect crystal, and the semilocal search for the defect's structures."]}}